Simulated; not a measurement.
{"formula": "UNi2Al3", "space_group": "P6/mmm", "property": "magnetic ground state among collinear orders", "method": {"name": "r²SCAN", "program": "dft", "known_error": "On compounds of Ce, Yb and the actinides in our tests, it told rightly whether a magnet has a net moment or is an antiferromagnet in 29 of 41, and gave moments to 30 of 43 that have no magnetic order."}, "notes": ["The moments are spins alone, and a site's is that within a sphere whose radius is about 0.4 of its atom's shortest bond.", "The values with spin–orbit coupling rest on a further run, with no atom moved and the spins started along c. All the others leave it out.", "A partly filled 5f shell has several states in r²SCAN, and a calculation can end in one that is up to 0.1 eV per atom above the lowest, with another gap and another ranking of the magnetic orders. In our tests, r²SCAN's volumes for metals with moments on uranium ran from 4% too small to 7% too large.", "The moments on uranium are the spins alone, without the orbital moment, which opposes the spin and is usually as large or larger. The real moments on uranium, and their order, may be quite different, and in many such metals they vanish.", "The fillings of the 5f orbitals in these states weren't compared, so some of the difference between them may not be a coupling of the spins.", "DFT can miss strong correlation in the 5f bands of uranium, so the real states at the Fermi level may be quite different.", "r²SCAN can give a metal moments that are too large, or that the real one lacks, and can choose the wrong order."], "caution": "Some of these results are doubtful; see the notes after them.", "structure": {"cell": {"a": 5.192, "c": 4.024}, "sites": [["U", "1a", 0, 0, 0], ["Ni", "2c", "1/3", "2/3", 0], ["Al", "3g", 0.5, 0, 0.5]], "relaxed_in": "r²SCAN", "starting_structure": "a measured one from the Crystallography Open Database"}, "values": {"magnetic_order": "antiferromagnetic", "kind_of_order_is_decided_in_this_method": true, "net_moment_μB_per_formula_unit": 0.0, "site_moments_μB": {"U": [2.18, -2.18]}, "with_spin_orbit": {"sizes_of_spin_moments_μB": {"U": 1.97}}, "without_it_on_the_same_k_points": {"sizes_of_spin_moments_μB": {"U": 2.18}}, "list_of_orders": [{"order": "the ground state's order (spins opposed in all of the U–U pairs at 4.02 Å and 2/3 at 5.20 Å)", "energy_meV_per_magnetic_atom": -71}, {"order": "spins opposed in all of the U–U pairs at 4.02 Å and none at 5.20 Å", "energy_meV_per_magnetic_atom": -63}, {"order": "parallel spins", "energy_meV_per_magnetic_atom": 0}, {"order": "spins opposed in none of the U–U pairs at 4.02 Å and 2/3 at 5.20 Å", "energy_meV_per_magnetic_atom": 31}]}, "measured": ["The measured magnetic order of its U atoms is antiferromagnetic, an incommensurate wave with k = (0.39, 0, 1/2), at 1.8 K, by neutron diffraction, on a single crystal (quoted by Mason and Aeppli, arXiv:cond-mat/9608046, 1996).", "The measured ordered moment of its U atoms is 0.24 μB, in a longitudinal spin-density wave, at 1.8 K, by neutron diffraction, on a single crystal (quoted by Mason and Aeppli, arXiv:cond-mat/9608046, 1996). In U the orbital moment opposes the spin and is often the larger, so the measured moment can't be compared with a calculated spin, and any nearness of the two is chance.", "A real order can be non-collinear, or repeat over a longer distance than any of the few arrangements that are calculated.", "An ordered moment that is measured by neutrons includes the orbital part, and in an antiferromagnet is lowered by zero-point fluctuations of the spins, while a calculated one is the spin within a sphere."], "ground_state": {"method": "r²SCAN", "program": "dft", "energy_above_hull_meV_per_atom": 4}, "notes_on_the_results": {"notes": ["By their coarse meshes of k-points, the list's energies can be several meV off.", "Spins are opposed in all of the U–U pairs at 4.02 Å and in 2/3 at 5.19 Å. The spins form alternating (101) layers, 3.0 Å apart.", "This is the lowest state found from five collinear starts. The list's distances and energies, per U, are from rougher runs with fewer k-points, on the structure relaxed from parallel spins. With the two compared states relaxed and with the full k-points, this state lies 77 meV per U below parallel spins. The list leaves out the state without moments, which lies at +635.", "In its magnetic order, a distortion strains the crystal by up to 0.2%, which is averaged out in the structure that is given."]}}